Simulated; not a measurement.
{"film": "amorphous Ga–Zn oxide (Ga:Zn = 2:1)", "defect": "one added H", "series": "Added H atoms in amorphous Ga–Zn oxide (Ga:Zn = 2:1), from site to site", "method": "Plane-wave PAW DFT in our DFT code, at the one k-point (¼, ¼, ¼) and at the film's own fixed lattice. r²SCAN found the structures, with the middle of a smooth cutoff at 330 eV in the searches and then at 540 eV. HSE06, DD-PBE0 and HISS are single points at those structures, at 510 eV. DD-PBE0 has 1/ε∞ = 0.313 of exact exchange, by the film's calculated ε∞, and HISS is a double range-separated hybrid. An even number of electrons was relaxed without spin, and then tested for a lower magnetic state in r²SCAN, but in the hybrids only at saddles with a narrow gap. \"HSE06, relaxed\" is no single point, but has each structure converged again in HSE06. At each charge DFT relaxed starting structures about the site, and for a full shell that stayed there a learned potential proposed more. The lowest form at the site was taken, which needn't be the lowest in the cell. Where hops were searched, it then settled, step by step, into any lower minimum that it reaches with its electrons kept, either over less than 0.2 eV or, if that minimum is no hop away, by a way no higher than its lowest hop. Values are for the settled form unless they say otherwise. H was searched throughout one sphere, of radius 3.5 Å about an O, so its forms lie at different places. At +1 it's a hydroxyl. At −1 it was searched as H⁻ on metal, and separately as a hydroxyl beside two electrons that metals trap within 4.2 Å of the H, and a level takes the lower of those in each method unless it says otherwise. That second search mostly began by drawing two metals together as the O between them made way. It had no learned potential, hops or settling, so how fast its form arises is unknown, and charge 0 wasn't started from it. A hop moves an O or H by over 1.5 Å to another site, or changes what an H is bonded to. It keeps any trapped electrons at every minimum and saddle on its way, and in r²SCAN has a barrier back of at least 0.15 eV. Its barrier is r²SCAN's highest saddle over the start, with no zero-point energy or correction for images. Where it has several, those within 0.1 eV of that one were tested too, and some lower ones, as where its prefactor is large. Its rate adds the waiting time over any of them that lengthens the wait by a quarter or more in some method. An untested one may still be the slowest. A rate is along that one way, and counts no time in any minimum but the start. A hop's end may fall further. A single hop may be undone, so these aren't the activation energies of diffusion. Climbing-image nudged elastic bands (NEBs) ran towards the likeliest neighbouring minima. A saddle was sought at each hump, and any that converged was relaxed down both sides, until saddles, or NEBs with no hump, joined the two ends, or a few rounds had run. The lowest hops found are given, with each sort of end in turn. Rates are from harmonic transition-state theory with quantum modes and no thermal expansion, times Skodje and Truhlar's tunnelling factor for a parabolic barrier. A prefactor is one saddle's rate divided by exp(−barrier/kT), so it includes the zero-point energy, which the barrier leaves out. Every method's rate has r²SCAN's prefactor, in which any other mode within 15 cm⁻¹ of zero counts as 15. The modes are the whole cell's, at the lower cutoff. Structures and charges are r²SCAN's. In, Ga and Zn count as bonded to O within 2.65, 2.35 and 2.5 Å, and to H within 2.45, 2.2 and 2.25. A bond to O is broken or made if it passes that by 0.15 Å on both sides. Coordinates are in Å from the O, the vacant site, the H or the middle of two H.", "film's_making": "The film is modelled by 8 cubic, periodic and stoichiometric cells of 168 atoms, with no surface and no hydrogen of their own. A learned potential cooled each from a melt, at 10 K/ps from 1,900 to 700 K, at no pressure. r²SCAN relaxed the cells to zero pressure, though a cube keeps a shear stress of about 1 GPa, and aged them: it put a vacancy (neutral, and +2) or a proton at each O, or a hydride beside each metal atom, relaxed, undid that and relaxed again, and kept any form that was over 0.04 eV lower with no O–O or metal–metal bond. A wider search can still find lower ones. A sputtered or ALD film isn't made so, and its structure may differ.", "known_errors": "At 34 sites r²SCAN's search was repeated with twice the effort and another seed. Of their 50 lowest barriers, 37 stayed within 0.05 eV. The rest moved by a median of 24%, and three several-fold, mostly as the defect began in another form. At the full cutoff and with opposite finite differences, 12 hops' r²SCAN prefactors moved by 0.08 of a decade (root mean square; 20%), but the harmonic approximation itself wasn't tested. Converged again in cells eight times as large, in r²SCAN at the lower cutoff, 61 barriers moved by 0.10 eV (root mean square; 12% of their mean), and most where the defect rearranges the film widely. Nine more had saddles whose filled level lay over r²SCAN's conduction edge or within 0.3 eV of it, and at least four of those ionised. Even with their electrons kept at the defect, the nine fell by 25% on average (17% in HSE06 at those structures), and two by over 75%. At the same structures, 31 r²SCAN barriers differed in VASP by 0.05 eV (root mean square; 6%). Against the RPA at the same structures, 36 barriers of defects with H were on average 12% lower in r²SCAN, and 7 to 8% in HSE06 and DD-PBE0, while HISS's scattered by 12%. For 24 of bare vacancies, the root mean square difference was 5% in HSE06 and DD-PBE0, 10% in r²SCAN and 14% in HISS. ", "lab_check": "We found no measurement of single hops in a film, or of H⁻'s, so only H⁺'s long-range diffusion was tested. For H⁺ in crystalline In₂O₃, HSE06's diffusivity at 450 °C was 6 times the measured one, within our bar of 30 times, but its activation energy was 44% (0.21 eV) too high, which misses our bar of 25%. In amorphous InGaZnO₄, HSE06's diffusivity (a geometric mean of eight cells) was off from four measured ones by a factor of 12 (from the logarithms' root mean square), within the bar of 30, being about 12 times too low at 100 °C and 19 times too high at 400. Its activation energy was 54% (0.44 eV) over the slope through those four, which misses the bar of 25%, and the other methods' were 46 to 68% over. The search was widened after the first comparison, in which HSE06 had a factor of 14 and 61%. The four are from one study, by way of a later paper's figure, of films rich in H whose ratio we took to be 1:1:1, and don't lie on one line: deuterium's slope up to 200 °C is 0.89 eV, and H's from 300 °C is 1.29. In crystalline ZnO, where we set no bar as measured slopes disagree, HSE06's diffusivity at 300 °C was about 85 times two measured ones, which traps may lower. Models of films' anneals and transistors' drift that were built on like calculations have missed their tests against measurements.", "cell": {"atoms": "Ga48 Zn24 O96", "side_Å": 12.79, "film's_density_g/cm³": 5.08}, "site": "cell 5, site 118, an O that was chosen at random, apart from its cell's others", "charges": [{"charge": "+1", "start": {"hydrogen_is": "a hydroxyl", "hydrogen": [{"nearest_O_Å": 0.984, "next_O_Å": 1.72, "between_those_O_Å": 2.68, "nearest_O's_metals": "Ga at 1.91 Å (5 O), Zn at 1.93 Å (4 O)", "Bader_charge_e": 0.61}]}, "search": "33 relaxations at neighbouring places, 61 NEBs and 73 saddles", "hops": [{"hop": "the proton moves to another O", "saddles_on_the_way": 2, "at_the_highest": "a rearrangement on the way", "H_moves_Å": [0.41], "film's_change": {"furthest_move": "O by 1.57 Å", "move_over_0.5_Å": "3 O", "bonds_broken": "2 Ga–O and 1 Zn–O", "bonds_made": "3 Ga–O and 2 Zn–O"}, "saddle": {"its_unstable_mode_moves_most": "O", "hydrogen": [{"nearest_O_Å": 1.02, "next_O_Å": 1.53, "between_those_O_Å": 2.55, "nearest_O's_metals": "Ga at 1.91 Å (5 O), Zn at 1.92 Å (4 O)", "Bader_charge_e": 0.64}], "moving_O's_metals": "Ga at 1.81 Å (4 O), Ga at 1.81 Å (4 O)", "atoms_within_3.5_Å_of_the_moving_O_xyz": "O 0.00 0.00 0.00; Ga 0.64 -1.63 0.46; Ga -1.46 0.86 0.64; O -0.55 1.62 -1.85; O -0.43 1.75 2.02; Ga 1.22 1.96 -1.54; O 0.03 -2.65 -0.95; Ga -1.24 0.08 -2.60; O 2.12 2.02 0.14; Ga 1.45 1.74 1.91; O 2.45 -1.50 0.79; O -2.63 -0.35 1.39; O -0.04 -2.19 2.05; O 2.69 0.02 -1.68; Zn 3.24 0.19 0.15; O -2.62 2.18 -0.06; H 2.69 -0.97 -1.92", "imaginary_wavenumber_cm⁻¹": 74}, "end": {"hydrogen_is": "a hydroxyl", "hydrogen": [{"nearest_O_Å": 1.024, "next_O_Å": 1.53, "between_those_O_Å": 2.54, "nearest_O's_metals": "Ga at 1.85 Å (4 O), Ga at 1.93 Å (4 O)", "Bader_charge_e": 0.64}]}, "end_over_the_start_eV": {"r²SCAN": 0.13, "HSE06": 0.15, "DD-PBE0": 0.22, "HISS": 0.34, "HSE06, relaxed": 0.15}, "barrier_eV": {"r²SCAN": 0.36, "HSE06": 0.36, "DD-PBE0": 0.39, "HISS": 0.41, "HSE06, relaxed": 0.36}, "barrier's_range_across_methods": {"eV": 0.05, "percent_of_their_mean": 14}, "zero-point_change_eV": -0.04, "rates": {"100 °C": {"prefactor_THz": 37.0, "log10_of_the_rate_per_second": {"r²SCAN": 8.7, "HSE06": 8.7, "DD-PBE0": 8.3, "HISS": 8.0, "HSE06, relaxed": 8.6}, "range_in_decades": 0.7, "H's_rate_over_D's": 1.2}, "250 °C": {"prefactor_THz": 29.0, "log10_of_the_rate_per_second": {"r²SCAN": 10.0, "HSE06": 10.0, "DD-PBE0": 9.7, "HISS": 9.5, "HSE06, relaxed": 9.9}, "range_in_decades": 0.5, "H's_rate_over_D's": 1.2}, "400 °C": {"prefactor_THz": 25.0, "log10_of_the_rate_per_second": {"r²SCAN": 10.7, "HSE06": 10.7, "DD-PBE0": 10.5, "HISS": 10.3, "HSE06, relaxed": 10.7}, "range_in_decades": 0.4, "H's_rate_over_D's": 1.1}}}, {"hop": "the proton moves to another O", "saddles_on_the_way": 2, "H_moves_Å": [2.98], "film's_change": {"furthest_move": "O by 1.30 Å", "move_over_0.5_Å": "3 O and 1 Zn", "bonds_broken": "1 Ga–O and 1 Zn–O", "bonds_made": "2 Ga–O and 1 Zn–O"}, "saddle": {"its_unstable_mode_moves_most": "H", "hydrogen": [{"nearest_O_Å": 1.186, "next_O_Å": 1.3, "between_those_O_Å": 2.48, "nearest_O's_metals": "Zn at 1.88 Å (4 O), Ga at 2.03 Å (5 O), Ga at 2.33 Å (5 O)", "Bader_charge_e": 0.6}], "atoms_within_3.5_Å_of_the_moving_H_xyz": "H 0.00 0.00 0.00; O 0.89 0.00 -0.78; O -0.86 -0.03 0.97; Ga -0.34 1.97 -0.90; Zn 2.13 -0.73 0.43; Ga -0.73 -1.86 1.18; O 0.43 2.29 0.71; O -2.12 1.25 -0.84; O 1.04 -1.92 1.57; Ga -0.04 1.45 2.33; O -1.43 -2.53 -0.39; Ga -2.78 0.83 1.05; Ga 2.16 0.77 -2.16; O 0.63 1.83 -2.50; O -1.22 -0.77 -2.84; Ga -0.59 -2.37 -2.04; Ga -2.76 -0.08 -2.08", "imaginary_wavenumber_cm⁻¹": 920}, "end": {"hydrogen_is": "a hydroxyl", "hydrogen": [{"nearest_O_Å": 0.969, "next_O_Å": 2.05, "between_those_O_Å": 2.92, "nearest_O's_metals": "Ga at 1.88 Å (4 O), Ga at 2.02 Å (5 O)", "Bader_charge_e": 0.58}]}, "end_over_the_start_eV": {"r²SCAN": 0.58, "HSE06": 0.57, "DD-PBE0": 0.58, "HISS": 0.66, "HSE06, relaxed": 0.56}, "barrier_eV": {"r²SCAN": 1.08, "HSE06": 1.12, "DD-PBE0": 1.17, "HISS": 1.29, "HSE06, relaxed": 1.12}, "barrier's_range_across_methods": {"eV": 0.21, "percent_of_their_mean": 18}, "zero-point_change_eV": -0.16, "rates": {"100 °C": {"prefactor_THz": 2800.0, "log10_of_the_rate_per_second": {"r²SCAN": 0.9, "HSE06": 0.4, "DD-PBE0": -0.3, "HISS": -2.0, "HSE06, relaxed": 0.4}, "range_in_decades": 2.9, "H's_rate_over_D's": 4.7}, "250 °C": {"prefactor_THz": 670.0, "log10_of_the_rate_per_second": {"r²SCAN": 4.4, "HSE06": 4.1, "DD-PBE0": 3.6, "HISS": 2.4, "HSE06, relaxed": 4.1}, "range_in_decades": 2.0, "H's_rate_over_D's": 2.9}, "400 °C": {"prefactor_THz": 330.0, "log10_of_the_rate_per_second": {"r²SCAN": 6.4, "HSE06": 6.2, "DD-PBE0": 5.8, "HISS": 4.9, "HSE06, relaxed": 6.2}, "range_in_decades": 1.6, "H's_rate_over_D's": 2.3}}}, {"hop": "the proton moves to another O", "saddles_on_the_way": 6, "at_the_highest": "H turns on its O", "H_moves_Å": [3.88], "film's_change": {"furthest_move": "O by 1.66 Å", "move_over_0.5_Å": "4 O and 1 Zn", "bonds_broken": "3 Ga–O and 1 Zn–O", "bonds_made": "3 Ga–O and 3 Zn–O"}, "saddle": {"its_unstable_mode_moves_most": "H", "hydrogen": [{"nearest_O_Å": 0.977, "next_O_Å": 1.89, "between_those_O_Å": 2.71, "nearest_O's_metals": "Ga at 1.89 Å (5 O), Zn at 1.98 Å (4 O)", "Bader_charge_e": 0.58}], "atoms_within_3.5_Å_of_the_moving_H_xyz": "H 0.00 0.00 0.00; O -0.94 0.04 -0.25; O 1.09 -0.28 1.53; O 1.31 -0.35 -1.41; Zn -0.91 -0.46 1.67; Ga -0.32 0.59 -1.94; Ga 2.12 -1.21 0.09; O 0.85 -2.82 0.40; O 0.88 2.07 -2.14; O -1.63 -2.26 1.63; Zn 1.52 1.29 2.58; O -1.99 1.50 -2.12; O -2.26 2.14 1.08; Ga 2.52 1.15 -1.88; Ga -2.96 1.74 -0.53", "imaginary_wavenumber_cm⁻¹": 263}, "end": {"hydrogen_is": "a hydroxyl", "hydrogen": [{"nearest_O_Å": 0.969, "next_O_Å": 2.42, "between_those_O_Å": 2.7, "nearest_O's_metals": "Ga at 1.95 Å (5 O), Zn at 2.10 Å (5 O), Ga at 2.12 Å (5 O)", "Bader_charge_e": 0.59}]}, "end_over_the_start_eV": {"r²SCAN": 0.71, "HSE06": 0.72, "DD-PBE0": 0.76, "HISS": 0.89, "HSE06, relaxed": 0.71}, "barrier_eV": {"r²SCAN": 1.21, "HSE06": 1.18, "DD-PBE0": 1.17, "HISS": 1.21, "HSE06, relaxed": 1.19}, "barrier's_range_across_methods": {"eV": 0.04, "percent_of_their_mean": 4}, "zero-point_change_eV": -0.01, "other_saddles_that_slow_it": [{"over_r²SCAN's_highest_eV": {"r²SCAN": -0.03, "HSE06": -0.01, "DD-PBE0": 0.01, "HISS": 0.03}, "imaginary_wavenumber_cm⁻¹": 158, "zero-point_change_eV": -0.01, "prefactor_THz": {"100 °C": 36.0, "250 °C": 38.0, "400 °C": 39.0}}], "rates": {"100 °C": {"prefactor_THz": 53.0, "log10_of_the_rate_per_second": {"r²SCAN": -2.9, "HSE06": -2.5, "DD-PBE0": -2.5, "HISS": -3.3, "HSE06, relaxed": -2.6}, "range_in_decades": 0.7, "H's_rate_over_D's": 1.1}, "250 °C": {"prefactor_THz": 60.0, "log10_of_the_rate_per_second": {"r²SCAN": 1.8, "HSE06": 2.0, "DD-PBE0": 2.1, "HISS": 1.5, "HSE06, relaxed": 2.0}, "range_in_decades": 0.5, "H's_rate_over_D's": 1.1}, "400 °C": {"prefactor_THz": 64.0, "log10_of_the_rate_per_second": {"r²SCAN": 4.4, "HSE06": 4.6, "DD-PBE0": 4.6, "HISS": 4.2, "HSE06, relaxed": 4.5}, "range_in_decades": 0.4, "H's_rate_over_D's": 1.1}}, "notes": ["Its rates, and H's over D's (in r²SCAN), count the other saddle given too, while the barrier and the prefactor beside them are those of r²SCAN's highest alone. A height over it is from single points at both saddles, as the search left them, with spin tested only at a narrow gap. Relaxed HSE06 takes HSE06's."]}], "notes": ["The search also has a saddle that r²SCAN converged from a structure to which HSE06 had carried a higher one."]}, {"charge": "−1", "start": {"hydrogen_is": "H on metal", "hydrogen": [{"nearest_O_Å": 2.538, "its_metals": "Ga at 1.55 Å (3 O)", "Bader_charge_e": -0.4}]}, "search": "22 relaxations at neighbouring places, 18 NEBs and 22 saddles", "ionising": "It can give electrons to the conduction band, as it becomes a hydroxyl. In r²SCAN the lowest such way found has its top 1.88 eV over the start. That is only an upper bound, and has no rate, since the band lies well over its true edge at this k-point.", "hops": [{"hop": "H moves among the metals", "saddles_on_the_way": 3, "at_the_highest": "a rearrangement on the way", "H_moves_Å": [2.37], "film's_change": {"furthest_move": "O by 2.50 Å", "move_over_0.5_Å": "3 O and 1 Ga", "bonds_broken": "2 Ga–O and 1 Zn–O", "bonds_made": "3 Ga–O and 2 Zn–O"}, "saddle": {"its_unstable_mode_moves_most": "O", "hydrogen": [{"nearest_O_Å": 2.437, "its_metals": "Ga at 1.55 Å (3 O), Zn at 1.98 Å (3 O)", "Bader_charge_e": -0.42}], "moving_O's_metals": "Ga at 1.85 Å (4 O), Zn at 2.04 Å (4 O), Ga at 2.25 Å (5 O), Ga at 2.26 Å (5 O)", "atoms_within_3.5_Å_of_the_moving_O_xyz": "O 0.00 0.00 0.00; Ga -1.82 0.22 0.28; Zn 0.51 -0.60 1.89; Ga 0.26 2.11 0.76; Ga 1.54 -1.48 -0.74; H -0.57 1.22 -2.03; O 2.24 -0.67 0.85; O -1.35 1.50 1.52; O 1.81 2.08 -0.30; O -2.47 -1.46 0.16; O 0.39 -2.91 -0.62; O 1.49 -1.00 -2.53; Ga -1.43 -2.74 -0.76; O -2.85 1.25 -0.82; Ga -1.14 0.18 -3.03; O -0.76 -1.81 2.61; Ga 3.21 0.94 0.28; O -1.24 -1.67 -2.70; O 1.00 0.78 3.24; O -0.25 3.43 -0.63", "imaginary_wavenumber_cm⁻¹": 82}, "end": {"hydrogen_is": "H on metal", "hydrogen": [{"nearest_O_Å": 2.415, "its_metals": "Ga at 1.77 Å (4 O), Ga at 1.78 Å (4 O)", "Bader_charge_e": -0.51}]}, "end_over_the_start_eV": {"r²SCAN": 0.03, "HSE06": 0.0, "DD-PBE0": -0.02, "HISS": 0.0, "HSE06, relaxed": 0.0}, "barrier_eV": {"r²SCAN": 1.03, "HSE06": 1.05, "DD-PBE0": 1.08, "HISS": 1.18, "HSE06, relaxed": 1.06}, "barrier's_range_across_methods": {"eV": 0.15, "percent_of_their_mean": 14}, "zero-point_change_eV": -0.02, "rates": {"100 °C": {"prefactor_THz": 0.87, "log10_of_the_rate_per_second": {"r²SCAN": -2.0, "HSE06": -2.3, "DD-PBE0": -2.7, "HISS": -4.0, "HSE06, relaxed": -2.4}, "range_in_decades": 2.0, "H's_rate_over_D's": 1.0}, "250 °C": {"prefactor_THz": 0.82, "log10_of_the_rate_per_second": {"r²SCAN": 2.0, "HSE06": 1.8, "DD-PBE0": 1.5, "HISS": 0.5, "HSE06, relaxed": 1.7}, "range_in_decades": 1.4, "H's_rate_over_D's": 1.0}, "400 °C": {"prefactor_THz": 0.8, "log10_of_the_rate_per_second": {"r²SCAN": 4.2, "HSE06": 4.0, "DD-PBE0": 3.8, "HISS": 3.1, "HSE06, relaxed": 4.0}, "range_in_decades": 1.1, "H's_rate_over_D's": 1.0}}}, {"hop": "H moves among the metals", "saddles_on_the_way": 1, "H_moves_Å": [2.33], "film's_change": {"furthest_move": "O by 2.28 Å", "move_over_0.5_Å": "3 O and 1 Ga", "bonds_broken": "2 Ga–O and 1 Zn–O", "bonds_made": "3 Ga–O and 2 Zn–O"}, "saddle": {"its_unstable_mode_moves_most": "H", "hydrogen": [{"nearest_O_Å": 2.358, "its_metals": "Ga at 1.74 Å (4 O), Ga at 2.13 Å (4 O)", "Bader_charge_e": -0.5}], "atoms_within_3.5_Å_of_the_moving_H_xyz": "H 0.00 0.00 0.00; Ga -1.27 0.20 -1.18; Ga 1.37 -1.51 0.63; O 1.63 -1.24 -1.17; O -2.04 1.25 0.10; O -1.49 -1.70 -1.09; Ga -2.00 0.62 1.79; O 1.68 -0.50 2.19; O -0.49 0.39 -2.90; O 0.13 -2.81 0.97; O 1.64 2.20 1.15; Ga 2.62 0.27 -1.50; O 1.76 1.92 -1.59; Zn 0.22 -2.12 -2.23; Ga 0.88 3.02 -0.31; O -0.64 1.13 2.89; Ga -1.69 -2.58 0.86; O -2.44 -1.13 1.84; Ga 2.86 0.96 1.69", "imaginary_wavenumber_cm⁻¹": 146}, "end": {"hydrogen_is": "H on metal", "hydrogen": [{"nearest_O_Å": 2.316, "its_metals": "Ga at 1.69 Å (4 O), Ga at 1.87 Å (4 O)", "Bader_charge_e": -0.51}]}, "end_over_the_start_eV": {"r²SCAN": -0.02, "HSE06": -0.03, "DD-PBE0": -0.02, "HISS": 0.04, "HSE06, relaxed": -0.03}, "barrier_eV": {"r²SCAN": 1.25, "HSE06": 1.24, "DD-PBE0": 1.24, "HISS": 1.29, "HSE06, relaxed": 1.24}, "barrier's_range_across_methods": {"eV": 0.05, "percent_of_their_mean": 4}, "zero-point_change_eV": -0.04, "rates": {"100 °C": {"prefactor_THz": 6.1, "log10_of_the_rate_per_second": {"r²SCAN": -4.1, "HSE06": -4.0, "DD-PBE0": -4.0, "HISS": -4.6, "HSE06, relaxed": -4.0}, "range_in_decades": 0.6, "H's_rate_over_D's": 1.4}, "250 °C": {"prefactor_THz": 4.9, "log10_of_the_rate_per_second": {"r²SCAN": 0.6, "HSE06": 0.7, "DD-PBE0": 0.7, "HISS": 0.3, "HSE06, relaxed": 0.7}, "range_in_decades": 0.5, "H's_rate_over_D's": 1.2}, "400 °C": {"prefactor_THz": 4.4, "log10_of_the_rate_per_second": {"r²SCAN": 3.3, "HSE06": 3.3, "DD-PBE0": 3.3, "HISS": 3.0, "HSE06, relaxed": 3.3}, "range_in_decades": 0.4, "H's_rate_over_D's": 1.2}}}, {"hop": "from H on metal to a hydroxyl", "saddles_on_the_way": 1, "H_moves_Å": [2.28], "film's_change": {"furthest_move": "Zn by 0.86 Å", "move_over_0.5_Å": "1 Zn", "bonds_made": "1 Zn–O"}, "saddle": {"its_unstable_mode_moves_most": "H", "hydrogen": [{"nearest_O_Å": 1.214, "next_O_Å": 2.51, "between_those_O_Å": 3.3, "nearest_O's_metals": "Ga at 1.90 Å (4 O), Ga at 1.91 Å (4 O), Zn at 2.07 Å (4 O)", "Bader_charge_e": 0.24}], "atoms_within_3.5_Å_of_the_moving_H_xyz": "H 0.00 0.00 0.00; O -0.75 0.46 0.83; Ga 0.77 -0.97 -1.25; Ga -0.02 -0.67 2.17; Zn -0.09 2.39 0.50; O -0.83 -0.56 -2.31; O -0.96 2.39 -1.15; Ga -2.65 0.58 1.01; O 1.73 -0.38 2.43; O -0.36 -2.45 1.85; O 1.74 2.35 1.01; O 0.63 -2.96 -1.08; Ga -2.53 -0.01 -2.21; Ga 2.98 1.70 -0.39; O -3.41 -0.03 -0.57; O 1.89 2.27 -1.82", "imaginary_wavenumber_cm⁻¹": 911}, "end": {"hydrogen_is": "a hydroxyl", "hydrogen": [{"nearest_O_Å": 0.991, "next_O_Å": 1.84, "between_those_O_Å": 2.82, "nearest_O's_metals": "Ga at 1.91 Å (4 O), Ga at 1.93 Å (4 O), Zn at 2.23 Å (4 O)", "Bader_charge_e": 0.62}], "trapped_electrons": {"of_the_highest_filled_level": "Ga with 3 O has 41% (and gains 1.06 e)"}}, "end_over_the_start_eV": {"r²SCAN": 1.25, "HSE06": 1.31, "DD-PBE0": 1.44, "HISS": 1.68, "HSE06, relaxed": 1.31}, "barrier_eV": {"r²SCAN": 1.55, "HSE06": 1.67, "DD-PBE0": 1.79, "HISS": 2.01, "HSE06, relaxed": 1.67}, "barrier's_range_across_methods": {"eV": 0.46, "percent_of_their_mean": 26}, "zero-point_change_eV": -0.11, "rates": {"100 °C": {"prefactor_THz": 180.0, "log10_of_the_rate_per_second": {"r²SCAN": -6.7, "HSE06": -8.3, "DD-PBE0": -9.9, "HISS": -12.9, "HSE06, relaxed": -8.3}, "range_in_decades": 6.2, "H's_rate_over_D's": 2.6}, "250 °C": {"prefactor_THz": 73.0, "log10_of_the_rate_per_second": {"r²SCAN": -1.1, "HSE06": -2.2, "DD-PBE0": -3.4, "HISS": -5.5, "HSE06, relaxed": -2.3}, "range_in_decades": 4.4, "H's_rate_over_D's": 1.9}, "400 °C": {"prefactor_THz": 48.0, "log10_of_the_rate_per_second": {"r²SCAN": 2.1, "HSE06": 1.2, "DD-PBE0": 0.3, "HISS": -1.4, "HSE06, relaxed": 1.2}, "range_in_decades": 3.4, "H's_rate_over_D's": 1.7}}}]}], "note_on_the_runs": "A run of rough relaxations has up to four, with the time of all and the steps of the longest.", "run_times": ["rough r²SCAN relaxations of a search, in our DFT code, 15 runs (169 atoms): 153 to 2,129 s each on 4 vCPUs (AMD EPYC, Intel Xeon).", "rough r²SCAN bands, with their saddles and descents, in our DFT code, 75 runs (169 atoms): 335 to 4,527 s each on 4 vCPUs (AMD EPYC, Intel Xeon).", "r²SCAN saddle search and single point, in our DFT code, 8 runs (169 atoms): 182 to 563 s each on 8 vCPUs (AMD EPYC, Intel Xeon).", "HSE06 saddle search and single point, in our DFT code, 7 runs (169 atoms): 25 to 59 s each on one H100.", "a rough r²SCAN saddle and its descents, in our DFT code (169 atoms): 1,817 s on 4 vCPUs (Intel Xeon).", "rough r²SCAN bands, with their saddles and descents, in our DFT code, 4 runs (169 atoms): 144 to 454 s each on 8 vCPUs (AMD EPYC, Intel Xeon).", "single points in HSE06, DD-PBE0, HISS, with the search for lower states, in our DFT code, 12 runs (169 atoms): 40 to 70 s each on one H100.", "r²SCAN relaxation and single point, in our DFT code, 6 runs (169 atoms): 142 to 264 s each on 8 vCPUs (AMD EPYC, Intel Xeon).", "HSE06 relaxation and single point, in our DFT code, 6 runs (169 atoms): 20 to 27 s each on one H100.", "the whole cell's rough r²SCAN force constants, by finite differences, in our DFT code, 10 runs (169 atoms): 177 to 226 s each on one H100.", "single points in r²SCAN, HSE06, DD-PBE0, HISS, with the search for lower states, in our DFT code, 4 runs (169 atoms): 39 to 57 s each on one H100."]}